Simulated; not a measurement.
{"series": "The residual resistivity of aluminides with Mo on sites of the other element, about 6 for each 100 of all the crystal's sites", "what_changes": "the host", "about": "These values are gathered from the members' own records, and the series may have further members that aren't given here. A pair of members is compared in the methods that have both. The methods disagree on it if two put it in opposite orders, each by more than any stated margin, and it's otherwise too close to tell if one is within that margin. Signs are counted likewise. A percentage is null where the mean size is within the margin. Agreement between methods doesn't show that they're right.", "quantities": [{"quantity": "the residual resistivity, in µΩ·cm", "methods_and_checks": ["The Kubo–Greenwood formula on plane-wave DFT in VASP, with our own extrapolation from an added scattering rate η to none, in three random supercells of about 200 sites, with their atoms at rest after relaxations by a learned potential and then PBEsol. The cells' scatter leaves a value unsure by several per cent or more, in all the methods alike, so close members' order is unsure. We didn't calculate whether a crystal would hold so much disorder. We compared about 680 of our results with about 3 defects for each 100 sites, in PBEsol, with the dilute limit by another method and program, which they needn't match exactly. In hosts with ample carriers, about 530 defects with no spin gave a median of 0.99 times that limit, with four fifths between 0.78 and 1.22 times, and all between 0.3 and 2.5. Another 70 weak scatterers, whose limit is under 5 µΩ·cm, gave 0.8 to 2.3 times, and 34 that were run with spin 0.2 to 1.9. In semimetals and other hosts with few carriers, 46 gave 0.1 to 3.3 times. That leaves out the cases that we call unresolved and ten whose guests lay in another place, and no larger amount was compared. The functionals share these errors, so their spread is no bound on them. This method narrowly passed its lab check on crystals. r²SCAN (or PBEsol, for three with moments) was off by a factor of 1.32 on average, where our limit for passing is 1.35, against the measured residual resistivities of 21 crystals with 2 to 26% of vacancies or solutes. It gave 0.6 to 1.3 times the measured value, but 3.5 times for one nitride whose perfect crystal is unstable. It put in the right order all ten pairs that differ only in amount, and whose measured values differ by over 20%. None had interstitials or exchanged atoms, and none was of NiAl, TiN, Ru, Mo, Rh or Ir."], "members": [{"member": "Al3Sc (L12), with 5.8 for each 100 of all its sites, which is 23% of its Sc sites", "r²SCAN": 83.6, "PBEsol": 78.6, "LDA": 77.7}, {"member": "NiAl (CsCl type), with 6.1 for each 100 of all its sites, which is 12% of its Ni sites", "r²SCAN": 66.2, "PBEsol": 67.2, "LDA": 67.3}], "agreement": {"margin": 2.0, "all methods": {"on_each_member's_sign": {"agree": 2, "disagree": 0}, "on_each_pair's_order": {"agree": 1, "disagree": 0}}, "PBEsol against r²SCAN": {"on_each_member's_sign": {"agree": 2, "disagree": 0}, "on_each_pair's_order": {"agree": 1, "disagree": 0}, "mean_difference": -2.0, "mean_absolute_difference_as_percent_of_the_mean_size": 4.0, "mean_absolute_difference_in_changes_between_members_as_percent_of_their_mean_size": 34.5}, "LDA against r²SCAN": {"on_each_member's_sign": {"agree": 2, "disagree": 0}, "on_each_pair's_order": {"agree": 1, "disagree": 0}, "mean_difference": -2.4, "mean_absolute_difference_as_percent_of_the_mean_size": 4.7, "mean_absolute_difference_in_changes_between_members_as_percent_of_their_mean_size": 40.2}}}]}